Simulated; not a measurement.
{"formula": "KAgPb2", "space_group": "Cmcm", "property": "relaxed structure and formation energy", "method": {"name": "r²SCAN", "program": "our DFT code", "known_error": "On alloys and other crystals with few anions or none in our tests, it missed measured formation enthalpies by 0.05 eV per atom and volumes by 1.5% on average. Its competing phases and elements may have used any of our builds. Put on one zero, their energies agreed within 0.13 meV per atom in nine of ten, but about one magnetic run in fifty ended in another state."}, "notes": ["The hull is built from a list of measured and predicted phases of these elements, in the same method. Most of those were relaxed by a learned potential and then loosely by DFT, which in a few left the potential's cell as it was.", "In our tests the cohesive energies of 22 transition metals missed by 0.4 eV per atom on average, and a compound carries its elements' errors in proportion.", "Without spin–orbit coupling, which lowers free atoms of Tl, Pb, Bi and Po, the cohesive energy is too high.", "The states at the Fermi level are averaged over about 0.1 eV.", "The formation energy is relative to bcc K, fcc Ag and fcc Pb.", "Our list of phases has no other structure of this formula, so none was compared."], "values": {"formation_energy_eV_per_atom": -0.182, "energy_above_hull_meV_per_atom": 32, "cohesive_energy_eV_per_atom": 2.52, "band_gap_eV": 0.0, "states_at_fermi_level_per_eV_per_atom": 0.24, "unenhanced_sommerfeld_coefficient_mJ_per_K2_per_mol_of_atoms": 0.56, "density_g_per_cm3": 7.67, "volume_Å3_per_atom": 30.37, "magnetic_order": "none", "formation_energy_with_spin_orbit_eV_per_atom": -0.195, "band_gap_with_spin_orbit_eV": 0.0, "states_at_fermi_level_with_spin_orbit_per_eV_per_atom": 0.25, "dimensions_of_bonding": 3, "is_polar": false, "nearest_neighbours_Å": {"Ag–Pb": 2.98, "K–Ag": 3.39}, "neighbours": {"K": "3 Ag (1 at 3.39 and 2 at 3.71 Å), 10 Pb (4 at 3.62, 4 at 3.91 and 2 at 3.92 Å) and 2 K at 4.33 Å", "Ag": "6 Pb (4 at 2.98 and 2 at 3.00 Å) and 3 K (1 at 3.39 and 2 at 3.71 Å)", "Pb": "3 Ag (2 at 2.98 and 1 at 3.00 Å), 4 Pb (1 at 3.19, 2 at 3.56 and 1 at 3.84 Å) and 5 K (2 at 3.62, 2 at 3.91 and 1 at 3.92 Å)"}, "lowest_mixture_of_other_formulas": [{"formula": "K4Pb9", "space_group": "P2_1/m", "share_of_atoms": 0.591, "formation_energy_eV_per_atom": -0.271, "structure_is_from": "the Materials Project"}, {"formula": "Ag", "share_of_atoms": 0.227}, {"formula": "K3AgPb4", "space_group": "Pmmn", "share_of_atoms": 0.182, "formation_energy_eV_per_atom": -0.297, "structure_is_from": "Alexandria"}], "energy_above_that_mixture_meV_per_atom": 32}, "structure": {"cell": {"a": 4.815, "b": 12.443, "c": 8.11}, "sites": [["K", "4c", 0, 0.0615, 0.25], ["Ag", "4c", 0, 0.7888, 0.25], ["Pb", "8f", 0, 0.3497, 0.0535]], "relaxed_in": "r²SCAN", "before_relaxation": {"source": "a calculated one from the Alexandria database", "space_group": "Cmcm", "cell": {"a": 4.851, "b": 12.369, "c": 8.263}, "sites": [["K", "4c", 0, 0.0626, 0.25], ["Ag", "4c", 0, 0.7872, 0.25], ["Pb", "8f", 0, 0.3519, 0.0538]]}}, "notes_on_the_results": {"notes": ["DFT reaches this structure both by itself and after a learned potential has taken the relaxation's first steps. No distortion of lower symmetry was looked for, except any that an order of spins or orbitals brings, so the crystal may be unstable against one.", "The values with spin–orbit coupling rest on a further run, with no atom moved. All the others leave it out. In our tests on six compounds, our DFT code and VASP differed by 0.01 eV per atom on average in the coupling's effect on the formation energy. The coupling's change in the states at the Fermi level is only rough, above all near a band's edge, since its tetrahedra aren't corrected for the bands' curvature.", "No moments survive from a start with parallel spins.", "Its electrons could fill whole bands, but these overlap the next by at least 1.75 eV."]}, "run_times": {"relaxation_and_ground_state": ["The learned potential PET-MAD, first guess at the structure, which DFT may not use (8 atoms): 12 s on 4 vCPUs (AMD EPYC).", "Our DFT code, r²SCAN single point, 5 runs (8 atoms): from 13 s (45 k-points, spin-polarised) to 34 s (360 k-points) on 4 vCPUs (Intel Xeon), summing to 1.7 min.", "Our DFT code, r²SCAN relaxation (8 atoms, 144 k-points, 7 steps): 12 s on 16 vCPUs (Intel Xeon).", "Our DFT code, r²SCAN relaxation (8 atoms, 72 k-points, 4 steps): 15 s on 4 vCPUs (Intel Xeon).", "Our DFT code, r²SCAN single point with band energies (8 atoms, 192 k-points, bands at 168 k-points): 14 s on 16 vCPUs (Intel Xeon).", "Our DFT code, r²SCAN single point with density of states (8 atoms, 108 k-points, 864-point k-mesh for the density of states): 9 s on 16 vCPUs (Intel Xeon).", "Our DFT code, r²SCAN+SOC single point with density of states (8 atoms, 108 k-points, 864-point k-mesh for the density of states): 42 s on 16 vCPUs (Intel Xeon).", "Together these used 29 vCPU-minutes."]}}